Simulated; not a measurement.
{"formula": "Tl2CaThSe4", "space_group": "P2/m", "property": "Bader charges", "method": {"name": "r²SCAN+rVV10, with Bader's analysis of the density", "program": "our DFT code", "known_error": "In our tests on over 100 crystals, our DFT code's and VASP's mean charges of an element differed by 0.01 e in the median, and by about 0.3 e at most, in perchlorates, where our DFT code's match a calculation with all the electrons."}, "notes": ["A Bader charge is not an oxidation state: in a salt it's usually smaller, and in an alloy it also counts how the atoms share the space.", "Our own script averages the atoms' charges, and gives any maximum of the density on a bond between two like atoms of a non-metal or metalloid to those atoms.", "The values leave out spin–orbit coupling.", "The remaining notes are on the crystal's structure and ground state.", "The gap in r²SCAN+rVV10 is typically 20 to 30% too narrow, by our tests.", "With spin–orbit coupling a gap in r²SCAN+rVV10 is usually too narrow, so it needn't be nearer the real one than the gap without."], "structure": {"cell": {"a": 7.322, "b": 4.299, "c": 8.056, "beta": 107.86}, "sites": [["Tl", "1a", 0, 0, 0], ["Tl", "1e", 0.5, 0.5, 0], ["Ca", "1f", 0, 0.5, 0.5], ["Th", "1g", 0.5, 0, 0.5], ["Se", "2m", 0.2444, 0, 0.7089], ["Se", "2n", 0.2683, 0.5, 0.2885]], "relaxed_in": "r²SCAN+rVV10", "starting_structure": "a calculated one from the Alexandria database"}, "values": {"mean_charges_e": {"Tl": 0.56, "Ca": 1.49, "Th": 2.22, "Se": -1.21}, "mean_basin_volumes_Å3": {"Tl": 31.5, "Ca": 14.1, "Th": 22.2, "Se": 35.5}}, "ground_state": {"method": "r²SCAN+rVV10", "program": "our DFT code", "energy_above_hull_meV_per_atom": 18, "magnetic_order": "none"}, "run_times": {"this_property": ["Our DFT code, r²SCAN+rVV10 single point with Bader charges (8 atoms, 168 k-points): 37 s on 4 vCPUs (Intel Xeon)."]}}